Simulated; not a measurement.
{"formula": "Na3Ca2YbBiSb2", "space_group": "Amm2", "property": "electric field gradients and quadrupole couplings", "method": {"name": "r²SCAN+rVV10", "program": "dft", "known_error": "In our tests on 74 crystals, 83 quadrupole couplings of various elements lay typically 10% from the measured ones, and within 25% four times in five, though small ones can be far off."}, "notes": ["The gradients are for atoms at rest. Vzz is the tensor's principal value of largest size. A coupling is the size of eQVzz/h, for the isotope's tabulated quadrupole moment Q (Stone, IAEA, INDC(NDS)-0833, 2021, and for Bi arXiv:2503.19488). A site's number counts its element's sites in the structure's order. The gradients are calculated with harder PAW data than usual, which can change the gradients at elements other than Bi by about a tenth.", "Spin–orbit coupling is left out, which can move the gradients at and beside Yb, Bi and Sb. In our tests it moved some heavy elements' by next to nothing, and Bi's in Bi₂Se₃ by over half.", "The remaining notes are on the crystal's structure and ground state.", "r²SCAN binds trivalent Yb too weakly, by about 0.6 eV for each Yb atom beyond its usual error, and divalent YbCl₂ by 0.4, in our tests against measurement.", "r²SCAN puts ytterbium's filled 4f states too high, so the real gap may be much wider than r²SCAN's.", "With spin–orbit coupling a gap in r²SCAN+rVV10 is usually too narrow, so it needn't be nearer the real one than the gap without."], "values": {"sites": {"Na1": {"Vzz_1e21_V_per_m2": -0.46, "asymmetry": 0.25, "isotope": "23Na", "quadrupole_coupling_size_MHz": 1.16, "highest_NQR_line_MHz": 0.584}, "Na2": {"Vzz_1e21_V_per_m2": -0.35, "asymmetry": 0.26, "isotope": "23Na", "quadrupole_coupling_size_MHz": 0.876, "highest_NQR_line_MHz": 0.443}, "Ca": {"Vzz_1e21_V_per_m2": 1.87, "asymmetry": 0.18, "isotope": "43Ca", "quadrupole_coupling_size_MHz": 1.85, "highest_NQR_line_MHz": 0.394}, "Yb": {"Vzz_1e21_V_per_m2": null}, "Bi": {"Vzz_1e21_V_per_m2": -32.9, "asymmetry": 0.12, "Vzz_axis": "along a", "isotope": "209Bi", "quadrupole_coupling_size_MHz": 336, "highest_NQR_line_MHz": 55.9}, "Sb": {"Vzz_1e21_V_per_m2": 2.57, "asymmetry": 0.58, "isotope": "121Sb", "quadrupole_coupling_size_MHz": 33.7, "highest_NQR_line_MHz": 9.56}}}, "structure": {"cell": {"a": 4.686, "b": 13.768, "c": 7.995}, "sites": [["Na", "2a", 0, 0, 0], ["Na", "4d", 0, 0.1237, 0.3665], ["Ca", "4e", 0.5, 0.2104, 0.0331], ["Yb", "2b", 0.5, 0, 0.6614], ["Bi", "2b", 0.5, 0, 0.2476], ["Sb", "4d", 0, 0.1648, 0.7429]], "relaxed_in": "r²SCAN+rVV10", "starting_structure": "a calculated one from the Open Quantum Materials Database"}, "ground_state": {"method": "r²SCAN+rVV10", "program": "dft", "energy_above_hull_meV_per_atom": 28, "magnetic_order": "none"}, "notes_on_the_results": {"notes": ["In 10²¹ V/m², Vzz comes out as +11.0 (asymmetry 0.12) at Yb. That isn't given as a value, since the f shell may be partly filled, and this calculation can't be relied on for which of its orbitals are filled.", "By Löwdin's projections, Bi's p orbital along the axis of Vzz holds 1.58 electrons, and the two across it 1.46 each on average. These counts move charge from anions to cations, so they compare only between sites with like neighbours, and to about 0.03 electron. In our tests an imbalance of under 0.2 electron followed the gradient poorly.", "The remaining notes are on the crystal's structure and ground state.", "Spin–orbit coupling takes the ground state's density of states at the Fermi level from 0.00 to 4.17 per eV per atom."]}, "run_times": {"this_property": ["r²SCAN+rVV10 single point with electric field gradients (9 atoms, 144 k-points, 800 eV cutoff): 3.1 min on 4 vCPUs (Intel Xeon).", "r²SCAN+rVV10 single point (9 atoms, 144 k-points): 50 s on 4 vCPUs (Intel Xeon).", "Together these used 16 vCPU-minutes."]}}